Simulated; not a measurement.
{"property": "core-level binding energies and their shifts (XPS)", "surface": "bare RuAl(110)", "species": "SiMe3F (fluorotrimethylsilane), after a reaction on the surface. It is split into C2H6FSi (bonded to the surface's Ru) and CH3 (bonded to the surface's Ru). Within the adsorbate 1 Si–C bond opened.", "structure_from": "r²SCAN+rVV10 in our DFT code relaxed it, after a search with a learned potential. That search was for the whole adsorbate and met this product on the way, so other products may lie lower, and the barrier to it wasn't calculated. In that functional it lies at -1.11 eV from the clean slab and the free adsorbate.", "series": ["Core levels of the products of the adsorption of trimethylsilyl compounds, Me3SiX, on bare RuAl(110), changing the group X", "Core levels of the products of the adsorption of SiMe3F on bare silicides and aluminides, changing the compound"], "slab": "The slab was cut from the bulk crystal, with 4 atomic layers. The lowest 2 are held at the bulk's places. Here its cell has 32 Ru, 32 Al, Si, 3 C, 9 H and F in all, on 1.00 nm², which makes 1.00 of the added species per nm².", "definition": "A binding energy is the energy that takes one electron out of that atom's core shell, with the other electrons relaxed and the nuclei held, as in the main line of an X-ray photoelectron spectrum (XPS). It counts from the Fermi level. For a shift from a gas, the clean face's work function is added. A shift is this line less the other, so that a positive one is a higher binding energy. Its initial-state part is the change in the depth of the shell's Kohn–Sham level without a hole, and its final-state part is the rest, which is negative where the hole is better screened. Satellites, multiplets and vibrations are left out.", "method": "Plane-wave PAW DFT in VASP 6.6.1, in r²SCAN, RPBE and PBEsol, all on that one structure, with a cutoff of 450 eV, real-space projectors, Gaussian smearing of 0.15 eV, a Γ-centred 3×3 mesh, and the Coulomb kernel cut off across the vacuum. The PAW files are Ru, Al_GW, Si_GW, C, H and F. Each energy is the difference of two self-consistent total energies, with and without the hole (ΔSCF). The hole is spherical and has no spin, and the rest of the core is frozen. The runs have no spin. The electron goes to the Fermi level. Our own classical correction, for a charge and its mirror image with the calculated dipole, takes out the repulsion of the hole's periodic images. Charges are Bader's, from critic2, and count the hole's own. They're only a rough guide to a shift, since a hole makes its atom's basin swell, and the border between two atoms of one element moves easily. So a species' gain of Bader electrons overstates what the hole draws from the slab, most of all where its atom is bonded to the surface. A bond here is a distance within about 0.4 Å of the sum of two covalent radii. For H that is 0.3 Å, so a line's fragment may be named without an H that bridges to the surface.", "scale": "The calculation gives only differences, so each functional is made to match one measured line of each element, which no shift depends on: Si 2p3/2 at 107.1 eV in SiH4 gas (our estimate from the 107.3 eV that Ozaki et al., 2016 give for Si 2p, which we take for the doublet's centre); F 1s at 694.31 eV in HF gas (as given by Beach, 1985); C 1s at 290.84 eV in CH4 gas (as given by Wang and Chong, 2025); Ru 3d5/2 at 280 eV from the Fermi level in ruthenium (as given by the X-Ray Data Booklet); Al 2p3/2 at 72.7 eV from the Fermi level in aluminium (as given by Preobrajenski et al., 2021).", "known_errors": "Our lab check was on faces of metals, clean and with atoms or small molecules. r²SCAN missed 19 measured shifts of the substrate's own top atoms by 0.07 eV on average, or 20% of their mean size (RPBE by 0.06 eV and PBEsol by 0.06 eV), and by 0.1 at most, and had the right sign in 15 of the 15 of 0.2 eV or more. It missed 34 binding energies by 0.20 eV on average, or 0.05% (RPBE by 0.26 eV and PBEsol by 0.27 eV), and by 0.7 at most. In a change of those from one species or surface to another it missed by 0.29 eV, or 23% of the changes' mean size. That met our own marks. It had no case like this one, with such a species on this sort of substrate, so these values' errors may be larger. The scale of Ru and Al is set in a metallic crystal, and carries over to other materials less well. On such scales r²SCAN's binding energies of gases were off from measurements by -0.1 to +0.1 eV for Sn, -1.2 to -0.3 eV for Ti, -1.1 to -0.3 eV for Cr, +0.3 to +0.4 eV for Fe and +0.2 to +0.9 eV for Co (at most 0.3%), and no other element was tested. A distance between such a line and another element's has that error too, and shifts between like compounds should be surer. On the molecules by which we chose the PAW files, r²SCAN's shifts differed on average from those of all-electron PySCF, whose whole core relaxes, by 0.18 eV for Si (7%; 6 molecules; 0.11 eV in the final-state part alone), 0.03 eV for F (3%; 8 molecules; 0.01 eV in the final-state part alone), 0.05 eV for C (1%; 10 molecules; 0.03 eV in the final-state part alone), 0.34 eV for Ru (5%; 3 molecules; 0.07 eV in the final-state part alone) and 0.15 eV for Al (6%; 6 molecules; 0.09 eV in the final-state part alone). In tests on Al, Cu or Ru, a line moved by 0.02 eV on average and 0.07 at most with the holes twice as far apart, at the same coverage (6 holes, in PBEsol); by 0.01 eV on average and 0.02 at most with a finer k-mesh (6 holes, in PBEsol); by 0.04 eV on average and 0.14 at most with a cutoff of 600 eV and exact projectors (6 holes, in r²SCAN). At the top of a tall species the holes' distance moved one by 0.11 eV. No thicker slab of a metal was tested. No shift of a surface species from a free molecule was checked against measurements, and such a one also has the error of the face's vacuum level. The lines are for this coverage, and include the field of the species in the other cells. In three PBEsol tests outside metals, a quarter of the coverage moved a line by 0.14 to 0.37 eV, or 14 to 27% of the species' change to the vacuum level. A line also depends on its structure: bonds 0.02 Å shorter moved one molecule's Hf 4f by 0.22 eV.", "substrate": {"about": "Its own lines are of a hole in a supercell of 128 atoms of the bulk crystal, at the slab's calculated lattice. The scales' crystals have lattices of their own, so even a pure metal's line can differ a little from the one that sets its scale.", "binding_energy_eV": {"Ru 3d5/2": {"r²SCAN": 278.67, "RPBE": 278.71, "PBEsol": 278.68}, "Al 2p3/2": {"r²SCAN": 71.62, "RPBE": 71.71, "PBEsol": 71.67}}, "clean_face's_work_function_eV": {"r²SCAN": 4.75, "RPBE": 4.58, "PBEsol": 4.8}, "work_function_with_the_species_in_r²SCAN_eV": 4.42}, "lines": [{"line": "Si 2p3/2", "atom": "Si1", "which_is": "Si in C2H6FSi, bonded to F and 2 C, and to Ru of the surface", "atoms_like_it_with_itself": 1, "bond_lengths_ang": {"F": [1.69], "C": [1.88, 1.88], "surface Ru": [2.42]}, "height_over_the_clean_face's_outermost_heavy_atom_ang": 2.4, "binding_energy_eV": {"r²SCAN": 100.25, "RPBE": 100.28, "PBEsol": 100.3}, "shifts": [{"from": "free SiMe3F's Si bonded to F and 3 C", "eV": {"r²SCAN": -2.06, "RPBE": -2.08, "PBEsol": -1.92}, "initial-state_part_in_r²SCAN_eV": 0.76, "final-state_part_in_r²SCAN_eV": -2.82}], "in_r²SCAN": {"bader_charge_without_and_with_the_hole_e": [2.23, 1.49], "species'_gain_of_bader_electrons_with_the_hole": 0.97, "correction_for_the_hole's_images_already_included_eV": -0.04}}, {"line": "F 1s", "atom": "F2", "which_is": "F in C2H6FSi, bonded to Si, and to Ru of the surface", "atoms_like_it_with_itself": 1, "bond_lengths_ang": {"Si": [1.69], "surface Ru": [2.26]}, "height_over_the_clean_face's_outermost_heavy_atom_ang": 2.3, "binding_energy_eV": {"r²SCAN": 685.11, "RPBE": 685.04, "PBEsol": 685.14}, "shifts": [{"from": "free SiMe3F's F bonded to Si", "eV": {"r²SCAN": -2.01, "RPBE": -2.1, "PBEsol": -1.91}, "initial-state_part_in_r²SCAN_eV": 1.1, "final-state_part_in_r²SCAN_eV": -3.11}], "in_r²SCAN": {"bader_charge_without_and_with_the_hole_e": [-0.85, -0.1], "species'_gain_of_bader_electrons_with_the_hole": 0.56, "correction_for_the_hole's_images_already_included_eV": -0.03}}, {"line": "C 1s", "atom": "C3", "which_is": "C in CH3, bonded to 3 H, and to 2 Ru of the surface", "atoms_like_it_with_itself": 1, "bond_lengths_ang": {"H": [1.09, 1.09, 1.19], "surface Ru": [2.22, 2.29]}, "height_over_the_clean_face's_outermost_heavy_atom_ang": 1.9, "binding_energy_eV": {"r²SCAN": 283.84, "RPBE": 283.92, "PBEsol": 284.0}, "shifts": [{"from": "free SiMe3F's C bonded to 3 H and Si", "eV": {"r²SCAN": -1.54, "RPBE": -1.59, "PBEsol": -1.38}, "initial-state_part_in_r²SCAN_eV": 1.83, "final-state_part_in_r²SCAN_eV": -3.37}], "in_r²SCAN": {"bader_charge_without_and_with_the_hole_e": [-0.33, -1.11], "species'_gain_of_bader_electrons_with_the_hole": 0.72, "correction_for_the_hole's_images_already_included_eV": -0.01}}, {"line": "C 1s", "atom": "C4", "which_is": "C in C2H6FSi, bonded to 3 H and Si", "atoms_like_it_with_itself": 2, "bond_lengths_ang": {"H": [1.09, 1.09, 1.09], "Si": [1.88]}, "height_over_the_clean_face's_outermost_heavy_atom_ang": 3.6, "binding_energy_eV": {"r²SCAN": 283.66, "RPBE": 283.73, "PBEsol": 283.72}, "shifts": [{"from": "free SiMe3F's C bonded to 3 H and Si", "eV": {"r²SCAN": -1.72, "RPBE": -1.79, "PBEsol": -1.66}, "initial-state_part_in_r²SCAN_eV": 0.32, "final-state_part_in_r²SCAN_eV": -2.04}], "in_r²SCAN": {"bader_charge_without_and_with_the_hole_e": [-0.69, -1.36], "species'_gain_of_bader_electrons_with_the_hole": 0.59, "correction_for_the_hole's_images_already_included_eV": -0.15}}, {"line": "Ru 3d5/2", "atom": "Ru5", "which_is": "surface Ru bonded to H, 6 Al and 4 Ru, and to C of the species", "atoms_like_it_with_itself": 1, "bond_lengths_ang": {"H": [1.81], "Al": [2.56, 2.58, 2.58, 2.59, 2.6, 2.66], "Ru": [2.85, 3.02, 3.03, 3.03], "species C": [2.29]}, "height_over_the_clean_face's_outermost_heavy_atom_ang": 0.1, "binding_energy_eV": {"r²SCAN": 278.85, "RPBE": 278.87, "PBEsol": 278.85}, "shifts": [{"from": "the substrate's own line", "eV": {"r²SCAN": 0.18, "RPBE": 0.17, "PBEsol": 0.17}, "initial-state_part_in_r²SCAN_eV": 0.25, "final-state_part_in_r²SCAN_eV": -0.07}], "in_r²SCAN": {"bader_charge_without_and_with_the_hole_e": [-1.64, -1.5], "correction_for_the_hole's_images_already_included_eV": 0.0}}, {"line": "Ru 3d5/2", "atom": "Ru6", "which_is": "surface Ru bonded to 6 Al and 4 Ru, and to C and Si of the species", "atoms_like_it_with_itself": 1, "bond_lengths_ang": {"Al": [2.59, 2.59, 2.62, 2.62, 2.79, 2.83], "Ru": [2.85, 3.04, 3.2, 3.2], "species C": [2.22], "species Si": [2.42]}, "height_over_the_clean_face's_outermost_heavy_atom_ang": 0.3, "binding_energy_eV": {"r²SCAN": 279.15, "RPBE": 279.15, "PBEsol": 279.11}, "shifts": [{"from": "the substrate's own line", "eV": {"r²SCAN": 0.49, "RPBE": 0.45, "PBEsol": 0.43}, "initial-state_part_in_r²SCAN_eV": 0.47, "final-state_part_in_r²SCAN_eV": 0.02}], "in_r²SCAN": {"bader_charge_without_and_with_the_hole_e": [-1.5, -1.44], "correction_for_the_hole's_images_already_included_eV": 0.0}}, {"line": "Ru 3d5/2", "atom": "Ru7", "which_is": "surface Ru bonded to 6 Al and 4 Ru, and to F of the species", "atoms_like_it_with_itself": 1, "bond_lengths_ang": {"Al": [2.57, 2.57, 2.58, 2.58, 2.58, 2.6], "Ru": [3.0, 3.01, 3.01, 3.04], "species F": [2.26]}, "height_over_the_clean_face's_outermost_heavy_atom_ang": 0.1, "binding_energy_eV": {"r²SCAN": 278.72, "RPBE": 278.74, "PBEsol": 278.74}, "shifts": [{"from": "the substrate's own line", "eV": {"r²SCAN": 0.06, "RPBE": 0.04, "PBEsol": 0.05}, "initial-state_part_in_r²SCAN_eV": 0.17, "final-state_part_in_r²SCAN_eV": -0.11}], "in_r²SCAN": {"bader_charge_without_and_with_the_hole_e": [-1.62, -1.46], "correction_for_the_hole's_images_already_included_eV": 0.0}}], "agreement_of_the_functionals": {"shifts_whose_sign_they_agree_on": 6, "shifts_whose_sign_they_disagree_on": 0, "other_shifts_within_0.1_eV_of_zero_in_one_or_more": 1, "their_mean_span": "0.11 eV, or 10% of the shifts' mean size"}, "clean_face's_top_atoms'_binding_energies_in_r²SCAN_eV": ["Ru bonded to 6 Al and 4 Ru, 0.0 Å deep: 278.53", "Ru bonded to 8 Al and 6 Ru, 2.1 Å deep: 278.81"], "structure": {"about": "In Å, with z along the outward normal. The atoms with lines are numbered, and the rest of the species and the slab's nearest atoms follow.", "cell_ang": [[11.907, 0.0, 0.0], [-5.954, 8.42, 0.0], [0.0, 0.0, 21.0]], "atoms": ["Si1 0.00 0.00 0.00", "F2 1.69 0.10 -0.08", "C3 -2.77 0.20 -0.46", "C4 -0.30 1.40 1.22", "Ru5 -4.10 0.08 -2.33", "Ru6 -1.25 0.09 -2.07", "Ru7 1.78 0.09 -2.33", "C -0.13 -1.61 0.97", "H 0.49 -2.38 0.51", "H -1.14 -2.00 1.02", "H 0.24 -1.46 1.99", "H -1.21 1.23 1.81", "H 0.54 1.43 1.91", "H -0.39 2.38 0.74", "H -2.66 1.12 0.12", "H -2.64 -0.64 0.24", "H -3.96 0.17 -0.53", "Al -2.68 0.09 -4.46", "Al 3.27 2.18 -2.41", "Al 3.28 -2.00 -2.41", "Al 0.29 0.09 -4.44", "Al -5.63 -1.99 -2.39", "Al -5.63 2.16 -2.39", "Al 0.25 -2.00 -2.42", "Al 0.25 2.17 -2.41", "Al -2.68 -2.08 -2.43", "Al 3.26 0.09 -4.47", "Al -2.68 2.26 -2.44", "Al -5.66 0.09 -4.48", "Ru 4.78 0.09 -2.42", "Ru 1.77 -2.00 -4.49", "Ru 1.77 2.18 -4.49", "Ru -4.17 -2.01 -4.50", "Ru -4.17 2.19 -4.50", "Ru -1.20 2.19 -4.49", "Ru -1.20 -2.01 -4.49"]}, "run_times": ["the ground state of a slab in VASP, in PBEsol and then RPBE and then r²SCAN (78 atoms): 593 s on 16 vCPUs (Intel Xeon).", "a core hole of a slab in VASP, in PBEsol and then RPBE and then r²SCAN, 7 runs (78 atoms): 774 to 1,513 s each on 16 vCPUs (AMD EPYC, Intel Xeon)."]}